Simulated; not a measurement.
{"formula": "Sc3In", "space_group": "P6_3/mmc", "property": "relaxed structure and ground state", "method": {"name": "r²SCAN", "program": "dft", "in_general": "The crystal is relaxed with density functional theory in a plane-wave PAW code, using r²SCAN, a meta-GGA functional, with spin. DFT starts from a learned potential's guess (PET-MAD or PET-OMat) where that lies near the starting structure, and from the starting structure too where the guess goes far. A few collinear magnetic orders are tried wherever a moment survives, and the relaxation keeps the starting symmetry unless such an order lowers it. All this is at 0 K, for perfectly ordered crystals, without zero-point energy, spin–orbit coupling, a Hubbard U or long-range dispersion forces."}, "values": {"volume_Å3_per_atom": 23.14, "density_g_per_cm3": 4.48, "formation_energy_eV_per_atom": -0.382, "cohesive_energy_eV_per_atom": 4.0, "band_gap_eV": 0.0, "magnetic_order": "ferromagnetic", "net_spin_moment_μB_per_formula_unit": 1.88, "largest_atomic_spin_moment_μB": 0.46}, "structure": {"cell": {"a": 6.402, "c": 5.215}, "sites": [["Sc", "6h", 0.8307, 0.6614, 0.25], ["In", "2c", "1/3", "2/3", 0.25]], "relaxed_in": "r²SCAN", "starting_structure": "a measured one from the Crystallography Open Database", "before_relaxation": {"space_group": "P6_3/mmc", "cell": {"a": 6.421, "c": 5.183}, "sites": [["Sc", "6h", 0.833, 0.666, 0.25], ["In", "2c", "1/3", "2/3", 0.25]]}}, "measured": ["Measured at an unlisted temperature: a = 6.421 Å and c = 5.183 Å (Compton and Matthias, Acta Crystallographica 15, 94, 1962; COD 2310365). The relaxed volume is the same. In the measured cell, the relaxed fractional coordinates put every atom within 0.03 Å of its measured place."], "notes_on_the_results": {"notes": ["Relaxed Sc₃In: space group P6_3/mmc, 8 atoms in the primitive cell, 23.14 Å³ per atom, 4.48 g/cm³", "Neighbours: Sc has 8 Sc (2 at 3.15, 4 at 3.21 and 2 at 3.25 Å) and 4 In (2 at 3.18 and 2 at 3.20 Å) [anticuboctahedron]. In has 12 Sc (6 at 3.18 and 6 at 3.20 Å) [anticuboctahedron].", "Formation energy: −0.382 eV per atom, from hcp Sc (space group P6_3/mmc, ferromagnetic in r²SCAN, unlike the real metal; the moments lower it by about 40 meV per atom) and tetragonal In (space group I4/mmm).", "Magnetism: ferromagnetic, with a net moment of 1.88 μB per formula unit (μ₀M = 0.237 T). The moments within atomic spheres, whose radii are about 0.4 of each atom's shortest bond and so grow with it, are Sc 0.46, In −0.09 μB.", "This is the lowest state found from ten collinear starts. On the structure relaxed from parallel spins, rougher runs with fewer k-points give the states these energies in meV per Sc, by the share of Sc–Sc pairs that are opposed: parallel, 0; 1/3 at 3.21 Å and 1/3 at 4.50 Å, +13.0; half at 3.21 Å and half at 4.50 Å (0.3 μB on Sc), +19.8; none at 3.21 Å and half at 4.50 Å (0.3 μB on only 2/3 of the Sc), +25. With each relaxed and with the full k-points, the best other state lies 12.0 meV per Sc higher. The list leaves out further states, from +30 up.", "Band gap (r²SCAN): none, so it is a metal. The density of states at the Fermi level, averaged over about 0.1 eV, is 0.77 per eV per atom. Its spin polarisation is 80%, in favour of the majority spin."]}, "run_times": {"this_calculation": ["r²SCAN single point, 8 runs: from 6 s (8 atoms, 252 k-points, light settings) to 50 s (8 atoms, 252 k-points, spin-polarised, light settings) on 4 vCPUs, summing to 2.3 min.", "r²SCAN single point, 5 runs (16 atoms, spin-polarised): from 7 s (126 k-points, light settings) to 24 s (320 k-points) on 16 vCPUs, summing to 84 s.", "r²SCAN relaxation (8 atoms, 252 k-points, spin-polarised, 5 steps): 30 s on 4 vCPUs (Intel Xeon 6975P-C).", "r²SCAN relaxation, 2 runs (16 atoms, 108 k-points, spin-polarised, 5 steps): 15 to 49 s each on 16 vCPUs.", "r²SCAN single point (8 atoms, 252 k-points, spin-polarised, light settings): 29 s on 4 vCPUs (AMD EPYC).", "r²SCAN single point (16 atoms, 126 k-points, spin-polarised, light settings): 47 s on 16 vCPUs (Intel Xeon).", "r²SCAN single point with band energies (8 atoms, 640 k-points, bands at 116 k-points, spin-polarised): 22 s on 4 vCPUs (AMD EPYC 9R05).", "Together these used 67 vCPU-minutes."]}}